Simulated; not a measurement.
{"formula": "YPt3", "space_group": "Pm-3m", "property": "relaxed structure and ground state", "method": {"name": "vdW-DF2", "program": "VASP 6.6.1", "in_general": "The crystal is relaxed with density functional theory in VASP, a plane-wave PAW code, using vdW-DF2, a nonlocal van der Waals functional, with spin. DFT starts from a learned potential's guess (PET-MAD or PET-OMat) where that lies near the starting structure, and from the starting structure too where the guess goes far. A few collinear magnetic orders are tried wherever a moment survives, and the relaxation keeps the starting symmetry unless such an order lowers it. All this is at 0 K, for perfectly ordered crystals, without zero-point energy, spin–orbit coupling or a Hubbard U. VASP gives the energies, forces and stresses, and our own optimiser moves the atoms and the cell, with the stress corrected for the finite cutoff."}, "structure": {"cell": {"a": 4.263}, "sites": [["Y", "1a", 0, 0, 0], ["Pt", "3c", 0, 0.5, 0.5]], "relaxed_in": "vdW-DF2", "starting_structure": "a measured one from the Crystallography Open Database", "before_relaxation": {"space_group": "Pm-3m", "cell": {"a": 4.069}, "sites": [["Y", "1a", 0, 0, 0], ["Pt", "3c", 0, 0.5, 0.5]]}}, "values": {"volume_Å3_per_atom": 19.37, "density_g_per_cm3": 14.45, "formation_energy_eV_per_atom": -1.089, "band_gap_eV": 0.0, "magnetic_order": "none"}, "measured": ["Measured at an unlisted temperature: a = 4.069 Å (Erdmann and Keller, Journal of Solid State Chemistry 7, 40, 1973; COD 1537937). The relaxed volume is 15.0% larger."], "notes_on_the_results": {"notes": ["Relaxed YPt₃: space group Pm-3m, 4 atoms in the primitive cell, 19.37 Å³ per atom, 14.45 g/cm³", "Neighbours: Y has 12 Pt at 3.01 Å [cuboctahedron]. Pt has 4 Y at 3.01 Å and 8 Pt at 3.01 Å [cuboctahedron].", "Formation energy: −1.089 eV per atom, from hcp Y (space group P6_3/mmc) and fcc Pt (space group Fm-3m).", "Magnetism: no moments. No lower state came from starting with parallel or opposed spins.", "Band gap (vdW-DF2): none, so it is a metal. The density of states at the Fermi level, averaged over about 0.1 eV, is 0.82 per eV per atom."]}, "run_times": {"this_calculation": ["VASP, vdW-DF2 single point, 9 runs (light settings): from 18 s (4 atoms, 54 k-points, spin-polarised) to 2.9 min (8 atoms, 6×6×6 k-mesh, spin-polarised) on 16 vCPUs, summing to 9.7 min.", "The learned potential PET-OMat, finite-difference Hessian to precondition DFT's relaxation, 2 runs (4 atoms): 10 to 11 s each on 4 vCPUs (AMD EPYC).", "VASP, vdW-DF2 relaxation, 2 runs (4 atoms, 3 steps): 74 s (256 k-points) and 2.1 min (1,458 k-points) on 16 vCPUs (AMD EPYC).", "VASP, vdW-DF2 single point with band energies (4 atoms, 9×9×9 k-mesh, bands at 68 k-points): 43 s on 16 vCPUs (AMD EPYC).", "Together these used 3.7 vCPU-hours."]}}